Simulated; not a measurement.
{"material": "amorphous SiO₂/largely crystalline HfO₂ with an oxide layer of 75% Zr and 25% P", "family": "dipole layers between amorphous silica and largely crystalline hafnia", "design": {"dopant": "P", "codopant": "Zr", "share": 75}, "added_cations_1e14_per_cm2": {"P": 1.81, "Zr": 5.44}, "method": "Learned potentials made this structure. NEP89 quenched the two films, and PET-MAD relaxed them, and then, with every mass set to 25 u, melted the middle of the stack at 5000 K, held it at 3200 K for 4.5 ps, cooled it to 1400 K in 9 ps and then to 100 K, and relaxed it. r²SCAN at 500 eV (PAW, Γ point, dipole correction) then relaxed it for up to 12 steps, towards 0.12 eV/Å. Atoms tagged 0 stayed where the potentials put them, and those tagged 2 moved as one body. The undoped stacks' and crystalline oxides' values were calculated beforehand in the DFT code, with the same PAW files. A threshold shift is the vacuum step of a blank, which is the same stack with a layer of HfO₂, less this stack's. In trials with P alone, no chain of bonds joined the silica to the hafnia in 3 of 16 cells. The shift of such a cell is that of two separate faces with the oxide between them, and not of a bonded gate stack.", "check_against_measurements": "This method missed its check: for six elements, differences between mean shifts were 0.32 V off, where 0.25 was allowed and predicting no change gives 0.44. That supports a large change's direction, and not its size. The other quantities are unchecked. No measured shift was compared for P. No measured shift was compared for Zr.", "limits": "There is no silicon channel, gate metal or fixed charge, and the layer was put at the interface by hand. The potentials have no explicit long-range electrostatics. PET-MAD's energies favour large dipoles more than r²SCAN's do, so it probably exaggerates differences between layers. The slab's free faces can set its gap. The melt's height is fixed by an assumed volume for each oxide, which the added thickness mostly repeats.", "note": "This is one small glass. Its step scatters from glass to glass by 0.6 to 1.2 V, depending on the layer, so only the mean of many is a prediction. A state's shares are as the DFT code divides it among the atoms, and another division would give other shares.", "zero_of_the_shifts": "The blank only adds HfO₂ to HfO₂, which should shift nothing, yet its vacuum step lies 0.26 ± 0.05 V from that of the stack with no layer, for an unknown cause. So the zero of these shifts is unsure by about that much, and those from the blank were mostly more negative than the measured ones. This layer's mean shift is negative from the blank and positive from the stack with no layer, so the calculation doesn't show which way it moves a threshold.", "threshold_shift_of_all_cells_V": {"mean": -0.114, "standard_error": 0.075, "cells": 125, "mean_from_the_stack_with_no_layer": 0.138}, "r2SCAN": {"vacuum_step_hafnia_less_silica_eV": -1.035, "slab_gap_eV": 4.169, "highest_filled_state_shares": {"O": 0.95, "Si": 0.0, "Hf": 0.05, "Zr": 0.0, "P": 0.0}, "lowest_empty_state_shares": {"O": 0.33, "Si": 0.02, "Hf": 0.0, "Zr": 0.64, "P": 0.0}, "threshold_shift_V": -0.49, "largest_force_left_eV_per_angstrom": 0.116, "dopants": {"P": {"effective_coordination_number": 3.97, "oxygen_bond_angstrom": 1.538, "share_of_its_oxygens_on_Si": 0.38, "share_of_its_oxygens_on_Hf": 0.12}, "Zr": {"effective_coordination_number": 5.56, "oxygen_bond_angstrom": 2.099, "share_of_its_oxygens_on_Si": 0.44, "share_of_its_oxygens_on_Hf": 0.36}}, "Si_O_Si_bridges": 41, "oxygens_on_one_Si": 14, "O_O_bonds": 0}, "structure_from_the_learned_potentials": {"cell_angstrom": [10.5, 10.5, 29.0], "elements": "O Si Si O O O Si O O O O Si O Si Si O Si Si O O O Si Si O O O O O O O O O Si O O O Si Si O O O Si O O O O Si O Si O Si O O O O Si O O Si Si O O Si Si O O Si O Si O O O Hf O O Hf O O Hf O O O Hf Hf Hf O O Hf O O Hf O O Hf O O O Hf O O O O O O Hf Hf O O O O O O O O O O O Hf Hf O O O O O O Hf Hf O O Hf O O Hf Hf Hf O O O O Hf O Hf Hf Hf O O Zr O O O O Zr O O Zr O P O O O O P Zr Zr O O O Zr O", "tags": "1101111001111010111110111011011110010100000000110000011001111100100100001221221122211221221112221111111221112112122212211121221222112222211112211111111111111111111111111", "positions_angstrom": [[1.372, 2.385, 9.312], [1.748, 8.164, 9.2], [0.545, 3.571, 8.615], [0.254, 2.766, 11.673], [10.218, 4.359, 9.692], [8.077, 2.934, 11.99], [3.671, 1.895, 11.447], [4.433, 6.752, 5.028], [5.133, 9.379, 5.524], [8.406, 9.16, 9.983], [4.842, 5.502, 9.257], [9.845, 5.666, 10.544], [9.596, 1.059, 13.107], [8.955, 9.348, 6.664], [4.24, 10.473, 13.743], [5.259, 4.156, 5.084], [10.405, 7.216, 15.072], [7.12, 9.802, 10.709], [0.928, 9.099, 12.407], [3.335, 3.484, 11.556], [8.615, 5.408, 11.575], [8.358, 6.497, 7.918], [2.421, 8.629, 11.917], [6.242, 4.782, 12.393], [2.239, 1.091, 11.397], [4.256, 7.725, 7.465], [9.057, 6.544, 9.381], [9.309, 7.604, 13.909], [6.817, 6.023, 7.841], [4.434, 1.302, 12.8], [7.547, 9.469, 12.253], [5.633, 9.811, 14.361], [5.517, 0.417, 9.344], [9.848, 2.943, 7.64], [9.446, 10.3, 7.878], [3.498, 9.401, 12.831], [4.066, 5.213, 5.462], [0.913, 1.645, 10.685], [5.896, 3.523, 7.494], [5.955, 1.586, 5.568], [10.474, 4.151, 5.351], [6.244, 3.152, 5.948], [1.408, 8.662, 7.701], [2.59, 8.597, 5.46], [10.284, 9.016, 5.739], [8.441, 7.936, 7.238], [7.444, 4.317, 11.406], [10.327, 0.467, 10.337], [6.064, 0.06, 6.182], [7.864, 3.404, 5.761], [1.165, 8.214, 6.168], [2.559, 4.74, 5.014], [1.379, 4.453, 7.517], [6.986, 0.827, 10.033], [4.437, 1.424, 10.045], [1.242, 4.994, 5.966], [0.971, 6.608, 5.997], [2.465, 6.691, 9.025], [9.497, 2.587, 12.686], [9.779, 9.744, 9.387], [5.632, 9.415, 10.108], [6.954, 4.168, 9.858], [9.262, 3.897, 6.426], [3.867, 6.323, 8.255], [0.229, 8.461, 9.726], [5.434, 0.229, 7.682], [4.122, 8.143, 5.867], [2.618, 8.97, 10.301], [6.134, 4.733, 8.555], [9.126, 5.378, 7.068], [7.634, 10.082, 6.025], [3.843, 5.244, 7.061], [3.692, 2.338, 18.721], [5.491, 7.683, 22.169], [5.49, 10.406, 21.976], [0.357, 2.552, 18.153], [8.991, 7.682, 22.168], [7.243, 5.197, 23.93], [0.166, 7.542, 18.593], [5.51, 3.272, 18.259], [8.993, 10.406, 21.976], [0.24, 2.756, 23.981], [8.991, 3.904, 23.558], [8.987, 4.841, 19.807], [7.311, 2.266, 18.387], [3.74, 5.197, 23.931], [8.989, 2.432, 22.168], [3.752, 7.57, 18.511], [3.74, 8.005, 23.983], [7.24, 2.755, 23.986], [9.04, 10.247, 19.897], [0.233, 1.021, 20.356], [5.882, 7.313, 12.624], [8.992, 9.153, 23.559], [0.241, 8.005, 23.982], [0.242, 10.448, 23.933], [7.211, 6.278, 20.34], [2.04, 4.982, 19.808], [3.724, 6.298, 20.282], [1.971, 6.441, 18.34], [7.26, 3.762, 20.01], [7.199, 1.055, 20.048], [0.208, 8.981, 20.055], [0.24, 5.198, 23.931], [1.992, 3.903, 23.557], [7.223, 7.558, 18.76], [2.201, 3.64, 18.195], [5.615, 8.808, 18.36], [7.241, 10.446, 23.933], [3.727, 1.065, 20.348], [7.16, 0.729, 16.885], [8.993, 5.157, 21.973], [3.781, 3.776, 20.155], [1.992, 10.406, 21.976], [5.492, 5.157, 21.975], [5.492, 2.432, 22.17], [4.868, 0.679, 18.112], [5.492, 3.904, 23.558], [7.24, 6.568, 22.457], [1.408, 7.791, 14.824], [8.844, 8.899, 18.34], [8.928, 6.324, 18.433], [1.992, 2.431, 22.168], [0.329, 10.479, 15.977], [3.741, 2.756, 23.984], [3.741, 1.317, 22.459], [5.522, 4.856, 19.838], [7.242, 8.005, 23.985], [1.99, 5.157, 21.974], [1.991, 9.153, 23.558], [8.904, 3.46, 18.124], [0.256, 6.263, 20.281], [0.24, 6.567, 22.456], [5.492, 9.153, 23.559], [0.24, 1.317, 22.458], [1.99, 7.683, 22.166], [3.741, 10.447, 23.934], [1.948, 1.145, 18.33], [0.275, 3.771, 19.79], [1.869, 10.244, 19.81], [3.631, 9.035, 19.917], [7.24, 1.317, 22.459], [3.74, 6.568, 22.457], [5.42, 10.153, 19.881], [3.471, 0.159, 15.196], [6.506, 6.166, 14.581], [2.446, 5.179, 12.363], [2.798, 7.075, 12.057], [1.57, 4.345, 14.067], [9.367, 0.943, 18.194], [7.22, 9.018, 20.215], [7.081, 8.218, 14.182], [8.494, 9.785, 14.616], [5.483, 6.307, 18.39], [8.93, 10.014, 16.556], [10.08, 7.907, 16.509], [5.662, 5.941, 13.3], [9.696, 3.583, 13.985], [10.334, 5.579, 15.342], [7.005, 8.512, 16.244], [0.666, 5.883, 11.432], [0.314, 4.162, 14.917], [9.585, 9.624, 12.914], [1.957, 9.344, 16.014], [3.844, 8.477, 16.637], [1.729, 8.955, 18.054], [4.23, 5.493, 13.527], [5.427, 9.885, 16.531], [0.441, 3.278, 16.138]]}, "structure_after_r2SCAN": {"cell_angstrom": [10.5, 10.5, 29.0], "elements": "O Si Si O O O Si O O O O Si O Si Si O Si Si O O O Si Si O O O O O O O O O Si O O O Si Si O O O Si O O O O Si O Si O Si O O O O Si O O Si Si O O Si Si O O Si O Si O O O Hf O O Hf O O Hf O O O Hf Hf Hf O O Hf O O Hf O O Hf O O O Hf O O O O O O Hf Hf O O O O O O O O O O O Hf Hf O O O O O O Hf Hf O O Hf O O Hf Hf Hf O O O O Hf O Hf Hf Hf O O Zr O O O O Zr O O Zr O P O O O O P Zr Zr O O O Zr O", "tags": "1101111001111010111110111011011110010100000000110000011001111100100100001221221122211221221112221111111221112112122212211121221222112222211112211111111111111111111111111", "positions_angstrom": [[1.31, 2.346, 9.305], [1.696, 8.129, 9.188], [0.545, 3.571, 8.615], [0.07, 2.728, 11.607], [10.253, 4.407, 9.671], [7.878, 2.839, 11.949], [3.537, 1.923, 11.356], [4.433, 6.752, 5.028], [5.133, 9.379, 5.524], [8.338, 9.16, 9.976], [4.846, 5.51, 9.255], [9.75, 5.637, 10.563], [9.437, 1.005, 13.049], [8.955, 9.348, 6.664], [4.045, 10.544, 13.641], [5.259, 4.156, 5.084], [10.104, 7.214, 14.924], [6.985, 9.758, 10.627], [0.696, 9.031, 12.315], [3.171, 3.502, 11.466], [8.525, 5.3, 11.571], [8.358, 6.497, 7.918], [2.216, 8.601, 11.911], [6.083, 4.744, 12.307], [2.121, 1.094, 11.385], [4.256, 7.725, 7.465], [8.961, 6.524, 9.418], [9.045, 7.591, 13.726], [6.817, 6.023, 7.841], [4.328, 1.328, 12.679], [7.306, 9.381, 12.162], [5.399, 9.807, 14.21], [5.416, 0.429, 9.316], [9.848, 2.943, 7.64], [9.446, 10.3, 7.878], [3.174, 9.467, 12.867], [4.066, 5.213, 5.462], [0.795, 1.622, 10.665], [5.896, 3.523, 7.494], [5.955, 1.586, 5.568], [10.474, 4.151, 5.351], [6.244, 3.152, 5.948], [1.408, 8.662, 7.701], [2.59, 8.597, 5.46], [10.284, 9.016, 5.739], [8.441, 7.936, 7.238], [7.323, 4.253, 11.388], [10.252, 0.419, 10.323], [6.064, 0.06, 6.182], [7.864, 3.404, 5.761], [1.165, 8.214, 6.168], [2.559, 4.74, 5.014], [1.379, 4.453, 7.517], [6.874, 0.806, 10.021], [4.308, 1.434, 9.963], [1.242, 4.994, 5.966], [0.971, 6.608, 5.997], [2.454, 6.677, 9.019], [9.314, 2.523, 12.618], [9.729, 9.702, 9.373], [5.506, 9.395, 10.007], [6.923, 4.111, 9.826], [9.262, 3.897, 6.426], [3.867, 6.323, 8.255], [0.147, 8.388, 9.655], [5.434, 0.229, 7.682], [4.122, 8.143, 5.867], [2.502, 8.956, 10.314], [6.134, 4.733, 8.555], [9.126, 5.378, 7.068], [7.634, 10.082, 6.025], [3.843, 5.244, 7.061], [3.294, 2.44, 18.466], [5.064, 7.795, 21.896], [5.062, 10.518, 21.702], [-0.06, 2.571, 18.089], [8.563, 7.794, 21.894], [6.815, 5.308, 23.657], [-0.238, 7.625, 18.354], [5.095, 3.383, 17.988], [8.566, 10.518, 21.702], [-0.187, 2.867, 23.707], [8.563, 4.015, 23.284], [8.548, 4.936, 19.555], [6.873, 2.358, 18.136], [3.312, 5.309, 23.657], [8.561, 2.544, 21.894], [3.329, 7.654, 18.253], [3.312, 8.117, 23.709], [6.813, 2.867, 23.712], [8.617, 10.324, 19.639], [-0.165, 1.187, 20.036], [5.618, 7.246, 12.559], [8.565, 9.264, 23.286], [-0.186, 8.116, 23.708], [-0.186, 10.559, 23.659], [6.778, 6.377, 20.056], [1.619, 5.074, 19.563], [3.312, 6.403, 20.014], [1.556, 6.507, 18.081], [6.822, 3.852, 19.748], [6.79, 1.16, 19.795], [-0.183, 9.106, 19.797], [-0.188, 5.309, 23.657], [1.564, 4.014, 23.283], [6.816, 7.644, 18.448], [1.751, 3.697, 18.026], [5.186, 8.887, 18.142], [6.813, 10.557, 23.659], [3.312, 1.167, 20.081], [6.796, 0.769, 16.64], [8.565, 5.268, 21.699], [3.379, 3.878, 19.9], [1.564, 10.517, 21.702], [5.064, 5.269, 21.701], [5.064, 2.544, 21.896], [4.528, 0.794, 17.889], [5.064, 4.015, 23.284], [6.813, 6.68, 22.183], [1.105, 7.809, 14.729], [8.471, 8.958, 18.122], [8.517, 6.395, 18.172], [1.564, 2.543, 21.894], [-0.011, 10.465, 15.704], [3.314, 2.868, 23.71], [3.313, 1.428, 22.185], [5.101, 4.964, 19.561], [6.814, 8.116, 23.711], [1.562, 5.268, 21.7], [1.564, 9.264, 23.284], [8.504, 3.502, 17.931], [-0.168, 6.383, 20.024], [-0.188, 6.679, 22.183], [5.064, 9.265, 23.286], [-0.188, 1.428, 22.184], [1.563, 7.795, 21.892], [3.313, 10.558, 23.66], [1.59, 1.188, 18.038], [-0.157, 3.894, 19.627], [1.485, 10.327, 19.537], [3.215, 9.134, 19.657], [6.812, 1.429, 22.185], [3.313, 6.68, 22.183], [5.014, 10.244, 19.636], [3.311, 0.318, 15.097], [6.359, 6.099, 14.493], [2.291, 5.168, 12.363], [2.673, 7.073, 12.093], [1.35, 4.332, 14.023], [8.972, 0.986, 17.936], [6.821, 9.12, 19.931], [6.815, 8.193, 14.084], [8.165, 9.769, 14.44], [5.055, 6.395, 18.098], [8.6, 10.057, 16.352], [9.645, 7.919, 16.3], [5.489, 5.869, 13.242], [9.469, 3.581, 13.858], [10.061, 5.584, 15.195], [6.68, 8.51, 16.133], [0.528, 5.898, 11.492], [0.054, 4.159, 14.82], [9.348, 9.576, 12.799], [1.686, 9.453, 15.776], [3.492, 8.542, 16.386], [1.357, 9.012, 17.789], [4.08, 5.376, 13.51], [5.1, 9.976, 16.35], [0.1, 3.277, 16.031]]}, "run_times": ["melt and quench of 2 cells with the learned potential PET-MAD, 64 runs (169 atoms): 2,249 to 5,240 s each on 4 vCPUs (AMD EPYC, Intel Xeon).", "r²SCAN relaxation, 126 runs (169 atoms): 118 to 813 s each on 16 vCPUs (AMD EPYC, Intel Xeon).", "HSE06 single point, 3 runs (169 atoms): 500 to 731 s each on 16 vCPUs (AMD EPYC)."]}